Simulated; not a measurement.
{"formula": "NaBiCu2O4", "space_group": "P4/nmm", "property": "magnetic ground state among collinear orders", "method": {"name": "r²SCAN", "program": "dft", "known_error": "On insulators without a U in our tests, it told rightly whether a magnet has a net moment or is an antiferromagnet in 124 of 135, missed measured ordered moments by 0.4 μB on average, and gave an order to 9 of 22 that really have none. Its competing phases and elements may have used any of our builds. Put on one zero, their energies agreed within 0.13 meV per atom in nine of ten, but about one magnetic run in fifty ended in another state."}, "notes": ["The moments are spins alone, and a site's is that within a sphere whose radius is about 0.4 of its atom's shortest bond.", "The values with spin–orbit coupling rest on a further run, with no atom moved and the spins started along c. All the others leave it out.", "r²SCAN binds monovalent Cu in oxides too weakly against divalent Cu and the metal, by about 0.1 eV for each Cu atom in our test against measurement. So it makes Cu₂O unstable against CuO and Cu, though the real one is stable."], "caution": "Some of these results are doubtful; see the notes after them.", "values": {"magnetic_order": "antiferromagnetic", "kind_of_order_is_decided_in_this_method": true, "net_moment_μB_per_formula_unit": 0.0, "site_moments_μB": {"Cu": [0.54, -0.54]}, "with_spin_orbit": {"sizes_of_spin_moments_μB": {"Cu": 0.54}}, "without_it_on_the_same_k_points": {"sizes_of_spin_moments_μB": {"Cu": 0.54}}, "list_of_orders": [{"order": "the ground state's order (spins opposed in all of the Cu–Cu pairs at 3.65 Å and all at 4.17 Å)", "energy_meV_per_magnetic_atom": -101}, {"order": "spins opposed in all of the Cu–Cu pairs at 3.65 Å and none at 4.17 Å", "energy_meV_per_magnetic_atom": -96}, {"order": "spins opposed in 3/4 of the Cu–Cu pairs at 3.65 Å and all at 4.17 Å", "energy_meV_per_magnetic_atom": -85}, {"order": "spins opposed in 3/4 of the Cu–Cu pairs at 3.65 Å and none at 4.17 Å", "energy_meV_per_magnetic_atom": -84}, {"order": "parallel spins", "energy_meV_per_magnetic_atom": 0}]}, "structure": {"origin_choice": 2, "cell": {"a": 7.296, "c": 4.168}, "sites": [["Na", "2a", 0.75, 0.25, 0], ["Bi", "2c", 0.25, 0.25, 0.0708], ["Cu", "4e", 0, 0, 0.5], ["O", "8i", 0.25, 0.5055, 0.3384]], "relaxed_in": "r²SCAN", "starting_structure": "a calculated one, made by putting other elements into a structure from the Materials Project or the Crystallography Open Database and relaxing it with the learned potential PET-OMat"}, "ground_state": {"method": "r²SCAN", "program": "dft", "energy_above_hull_meV_per_atom": 32}, "notes_on_the_results": {"notes": ["By their coarse meshes of k-points, the list's energies can be several meV off.", "Spins are opposed in all of the Cu–Cu pairs at 3.65 Å and in all at 4.17 Å.", "This is the lowest state found from 17 collinear starts. The list's distances and energies, per Cu, are from rougher runs with fewer k-points, on the structure relaxed from parallel spins. With the full k-points, and relaxed only where that promised a gain, this state lies 105 meV per Cu below parallel spins. Relaxing this order promised next to no gain, so its structure is the one to which the parallel start relaxed. The list leaves out further states, from −72 up. In the list, the state at 0 is a metal.", "The ground state's band edges weren't searched for again with spin–orbit coupling, so its gap with that may be too wide.", "Without a U, the gap in r²SCAN of a compound with moments on an open d shell can be several times too narrow."]}}